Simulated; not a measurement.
{"formula": "BaCdP2O7", "space_group": "P-1", "property": "band gap under pressure", "method": {"name": "r²SCAN, from cells of slightly less and more volume with the shape and atoms relaxed, at 0 K", "program": "dft", "known_error": "In our tests of r²SCAN on nine mostly stiff crystals without moments, the gap's dE/d ln V was on average 1.0 eV from the measured one and its dE/dP 7 meV per GPa, though a soft crystal's error per GPa can be many times that."}, "notes": ["The remaining notes are on the crystal's structure and ground state.", "The gap in r²SCAN is typically 20 to 30% too narrow, by our tests."], "structure": {"cell": {"a": 5.667, "b": 7.049, "c": 7.655, "alpha": 78.61, "beta": 89.62, "gamma": 86.54}, "sites": [["Ba", "2i", 0.2352, 0.2356, 0.4365], ["Cd", "2i", 0.2116, 0.3471, 0.9008], ["P", "2i", 0.2797, 0.8337, 0.9052], ["P", "2i", 0.2811, 0.7315, 0.2991], ["O", "2i", 0.0657, 0.6082, 0.3141], ["O", "2i", 0.0893, 0.689, 0.892], ["O", "2i", 0.2308, 0.0313, 0.7904], ["O", "2i", 0.2674, 0.8735, 0.1068], ["O", "2i", 0.2739, 0.8584, 0.4371], ["O", "2i", 0.4755, 0.26, 0.1183], ["O", "2i", 0.4913, 0.3972, 0.6906]], "relaxed_in": "r²SCAN", "starting_structure": "a measured one from the Crystallography Open Database"}, "values": {"gap_slope_with_pressure_meV_per_GPa": 71.9, "gap_slope_with_log_volume_eV": -5.15, "least_direct_gap_slope_with_log_volume_eV": -6.05, "hydrostatic_bulk_modulus_GPa": 71.7}, "ground_state": {"method": "r²SCAN", "program": "dft", "energy_above_hull_meV_per_atom": 0, "band_gap_eV": 4.53, "magnetic_order": "none"}, "notes_on_the_results": {"notes": ["With 2% less and more volume (steps of 0.02 in ln V), and the shape and atoms relaxed, the pressure changes by +1.50 and −1.37 GPa, which is a bulk modulus of 71.7 GPa. Each 1% of volume changes a by 0.23%, b by 0.35% and c by 0.45%, and the angles too.", "The r²SCAN gap changes by +102 meV when squeezed and by −104 meV when stretched, so dE/d ln V is −5.15 eV and dE/dP is 71.9 meV per GPa.", "The least direct gap changes by +120 meV when squeezed and by −122 meV when stretched, so its dE/d ln V is −6.05 eV and its dE/dP is 84.5 meV per GPa."]}, "run_times": {"this_property": ["r²SCAN relaxation in a fixed cell, 11 runs (22 atoms, 144 k-points): from 23 s (4 steps) to 68 s (7 steps) on 16 vCPUs (AMD EPYC), summing to 8.4 min.", "r²SCAN single point with band energies, 3 runs (22 atoms, 36 k-points, bands at 38 k-points): 9 to 15 s each on 16 vCPUs (AMD EPYC), summing to 34 s.", "Together these used 2.4 vCPU-hours."]}}